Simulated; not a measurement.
{"formula": "Ta2FeRu5B2", "space_group": "P4/mbm", "property": "magnetic moments under pressure", "method": {"name": "r²SCAN, from cells of slightly less and more volume with the shape and atoms relaxed, at 0 K", "program": "dft", "known_error": "In our tests of r²SCAN on three strongly magnetic metals, the net moment's fall with pressure was within 12% of the measured one in two of them, but three times too small in YFe₂, and in 29 crystals whose d ln m/d ln V was 1 or more, another meta-GGA found no magnetic order in half, and typically differed by a factor of two in the rest."}, "notes": ["The values leave out spin–orbit coupling.", "The remaining notes are on the crystal's structure and ground state.", "r²SCAN can give a metal moments that are too large, or that the real one lacks, and can choose the wrong order."], "structure": {"cell": {"a": 9.202, "c": 2.99}, "sites": [["Ta", "4g", 0.1767, 0.6767, 0], ["Fe", "2a", 0, 0, 0], ["Ru", "2c", 0, 0.5, 0.5], ["Ru", "8j", 0.0716, 0.2139, 0.5], ["B", "4g", 0.375, 0.875, 0]], "relaxed_in": "r²SCAN", "starting_structure": "a calculated one from the Alexandria database"}, "values": {"log_moment_slope_with_log_volume": 0.65, "hydrostatic_bulk_modulus_GPa": 290}, "ground_state": {"method": "r²SCAN", "program": "dft", "energy_above_hull_meV_per_atom": 0, "magnetic_order": "antiferromagnetic"}, "notes_on_the_results": {"notes": ["With 2% less and more volume (steps of 0.02 in ln V), and the shape and atoms relaxed, in the same magnetic order, the pressure changes by +6.06 and −5.53 GPa, which is a bulk modulus of 290 GPa. Each 1% of volume changes a by 0.34% and c by 0.33%.", "The integral of the spin density's size, which is 0.45 μB per atom, changes by −1.35% when squeezed and by +1.25% when stretched, so d ln m/d ln V is 0.65."]}, "run_times": {"this_property": ["r²SCAN relaxation in a fixed cell, 5 runs (20 atoms, 352 k-points, spin-polarised): from 36 s (2 steps) to 1.7 min (3 steps) on 16 vCPUs (Intel Xeon), summing to 5.4 min."]}}